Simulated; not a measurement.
{"film": "amorphous TiO₂", "guest": "Hf", "method": "Plane-wave PAW DFT in our DFT code, at Γ, in fixed periodic cells with one added atom of the guest. Many starts were proposed by a learned potential, and r²SCAN found every structure here, with a cutoff of 330 eV, coarse grids and a held total spin. Energies are single points at those structures, with a free spin and the program's search for lower electronic states, in r²SCAN, r²SCAN+rVV10 and PBEsol at 570 eV, and in HSE06 and DD-PBE0 at 510 eV. (The cutoffs are smooth, and the program's warnings quote their upper ends, 10% higher.) Another method may prefer another site, spin or path than r²SCAN's. DD-PBE0 is PBE0 with 1/ε∞ of exact exchange, here 0.18. A full shell with a wide gap was tested for a magnetic state only in r²SCAN. There is no spin–orbit coupling, and no thermal or zero-point term. A cell's highest filled and lowest empty Kohn–Sham levels are given where they lie at the guest, shifted for its images, which can put them outside the gap.", "cells": "The film is modelled by 6 periodic cells, with no surface, which were chosen from 8 for a low energy and a wide gap. First the learned potential PET-MAD-S 1.6 quenched them from the melt at a median rate of about 50 K/ps, with springs to keep hot anions from pairing. r²SCAN, in an earlier build of our DFT code, then aged each by keeping whichever of over 100 local disturbances lowered it, and r²SCAN+rVV10 relaxed it to zero stress. This record uses 3 of them.", "check_against_measurements": "We found no measured energy of solution or charge level to check these against. Ten ions' bonds in silica, two silicate glasses and As₂Se₃ were a mean of 3.7% from those in X-ray absorption, and mostly too long, which missed our mark of 3%. The measured ions have compensating charges nearby, which these lack, and six are in a glass of another composition.", "known_errors": "Cells scatter by a median 0.14 eV, and in 10 trials another seed's first search moved the stablest energy by a mean of 0.15 eV (each about 6% of a typical one), and at worst by 0.65 eV. In cells four times as large, 9 energies at charge +1 moved by a mean of 0.02 eV (about 1%), 16 at +2 by 0.10 eV (2%), and 10 at higher charges by 0.25 eV (5%), and at worst by 0.53 eV. About a tenth of charged sites have a potential that is centred away from the guest, and can be further off. VASP's r²SCAN, at the same structures, differed from 21 energies of solution by a mean of 0.04 eV (1.5%). A search twice as hard found a site over 0.1 eV lower for 16 of 81 charges, and ended that much higher for 3. Real films have rarer and deeper sites, and other defects, than a few small cells do, and their density may differ.", "film_alone": {"atoms_in_a_cell": {"O": 72, "Ti": 36}, "density_g_per_cm3": 3.83, "r²SCAN_permittivity_at_Γ_as_a_median_of_three_cells": {"static": 33.0, "optical": 5.44}, "gap_at_Γ_eV": {"r²SCAN": 3.01, "r²SCAN+rVV10": 3.01, "PBEsol": 2.63, "HSE06": 4.2, "DD-PBE0": 4.3}}, "definitions": "An energy of solution is that of moving one atom from its own crystal (hcp Hf, relaxed in each semilocal method on a dense mesh), or from the vacuum, to the lowest site found in a cell. Any electrons go to or from the middle of that method's gap. A real contact sets another Fermi level, and each eV higher adds the charge × 1 eV, so a negative energy needn't mean that the metal dissolves. A charge is the whole cell's, and needn't be the guest's oxidation state. Its images are corrected by Kumagai and Oba's scheme. Charges from 0 to +4 were tried. A learned potential relaxed over 100 starts in a cell, in its voids and its bonds, and at each charge r²SCAN relaxed the lowest few and some others. In cell 1 r²SCAN also started from low sites found there for Sn, Zr and Ti. In cell 2 r²SCAN also started from low sites found there for W, Pt and Mn. In cell 3 r²SCAN also started from low sites found there for Mo, W and Sn. The guest replaces no atom, so a slow reaction with the film could end lower. A charge has values only if r²SCAN leaves no loose electron, hole or spin in the film in at least half of the cells, though the film's own bonds may take up or give a pair of electrons. A level under 0 or over the gap lies in a band. Two of the film's atoms count as bonded up to 0.33 Å over their covalent radii's sum, unless both are Si, Ge, B or P and they share two or more N, O or C neighbours. A bond is listed as broken or made only if their distance also changes by over 0.5 Å, and a metal's contacts with metals, Si or Ge aren't listed.", "stablest_charge_at_mid-gap": {"r²SCAN": "+4", "r²SCAN+rVV10": "+4", "PBEsol": "+4", "HSE06": "+4", "DD-PBE0": "+4"}, "its_mean_energy_of_solution_eV": {"from_its_crystal": {"r²SCAN": -9.77, "r²SCAN+rVV10": -9.96, "PBEsol": -8.96}, "from_the_free_atom": {"r²SCAN": -16.13, "r²SCAN+rVV10": -16.65, "PBEsol": -16.02, "HSE06": -16.09, "DD-PBE0": -15.82}}, "references'_moments_μB": {"the_free_atom": 2.0}, "methods_agree_on": {"the_sign_from_its_crystal": true, "the_sign_from_the_free_atom": true}, "by_charge": {"+4": {"mean_from_its_crystal_eV": {"r²SCAN": -9.77, "r²SCAN+rVV10": -9.96, "PBEsol": -8.96}, "mean_from_the_free_atom_eV": {"r²SCAN": -16.13, "r²SCAN+rVV10": -16.65, "PBEsol": -16.02, "HSE06": -16.09, "DD-PBE0": -15.82}, "r²SCAN_lowest_sites": {"cell 1": {"from_its_crystal_eV": -9.46, "charge_correction_in_that_eV": 0.52, "film's_bonds_changed": {"broken": {"Ti–O": 11}, "made": {"Ti–O": 11}}, "neighbours_Å": "O 2.05, O 2.07, O 2.10, O 2.12, O 2.24, O 2.33, O 2.34", "guest's_Bader_charge_e": 2.77, "cell's_moment_μB": 0, "atoms_within_3.6_Å_of_the_guest_xyz": "O -1.27 -1.25 1.01; O -0.16 -1.16 -1.71; O 0.53 2.02 -0.18; O 1.89 -0.10 -0.95; O 1.03 -1.85 0.75; O 0.25 0.45 2.28; O -1.83 1.36 -0.50; Ti 1.60 -1.14 -2.49; Ti -0.19 -1.91 2.53; Ti -0.86 2.67 -1.53; O 2.85 0.07 1.46; Ti 2.96 -1.49 0.17; O 0.43 2.17 -2.77; Ti 0.47 -3.54 0.12"}, "cell 2": {"from_its_crystal_eV": -9.79, "charge_correction_in_that_eV": 0.57, "film's_bonds_changed": {"broken": {"Ti–O": 3}, "made": {"Ti–O": 2}}, "neighbours_Å": "O 2.00, O 2.08, O 2.18, O 2.18, O 2.21, O 2.31, O 2.31, O 2.78", "guest's_Bader_charge_e": 2.73, "cell's_moment_μB": 0, "atoms_within_3.6_Å_of_the_guest_xyz": "O 0.19 1.75 -0.96; O -1.47 0.67 1.31; O -1.85 -0.07 -1.14; O 0.98 1.30 1.45; O 2.15 -0.49 0.08; O -0.88 -2.10 -0.35; O 0.65 -0.42 -2.18; O 0.88 -2.15 1.54; Ti 0.89 1.58 -2.56; Ti -3.08 0.67 0.42; Ti 2.46 -0.79 -1.92; Ti -1.85 -1.84 -1.98; Ti 2.78 1.03 1.41; Ti -0.34 2.30 2.46; O -2.58 2.24 -0.77; Ti -0.89 -3.17 1.20; O 2.65 1.18 -2.09"}, "cell 3": {"from_its_crystal_eV": -10.06, "charge_correction_in_that_eV": 0.51, "film's_bonds_changed": {"broken": {"Ti–O": 17}, "made": {"Ti–O": 20}}, "neighbours_Å": "O 2.06, O 2.10, O 2.12, O 2.21, O 2.25, O 2.31, O 2.37, O 2.98", "guest's_Bader_charge_e": 2.81, "cell's_moment_μB": 0, "atoms_within_3.6_Å_of_the_guest_xyz": "O 1.45 1.28 -0.72; O 0.42 -1.43 -1.48; O -2.05 -0.53 -0.07; O -0.88 1.93 0.63; O -0.66 0.88 -1.97; O 1.53 0.54 1.64; O 0.80 -1.79 1.33; O -0.91 0.19 2.82; Ti 0.88 2.08 -2.48; Ti -1.10 1.98 2.51; O -0.81 -3.27 -0.37; O 3.17 -0.71 -1.34; Ti 2.34 2.20 1.45; Ti 1.88 -1.48 -2.64; Ti -2.61 -2.47 0.01"}}}}, "charges_with_no_value": {"0": "In r²SCAN an electron lies in the film, away from the guest, in most or all of the cells.", "+1": "In r²SCAN an electron lies in the film, away from the guest, in most or all of the cells.", "+2": "In r²SCAN an electron lies in the film, away from the guest, in most or all of the cells.", "+3": "In r²SCAN an electron lies in the film, away from the guest, in most or all of the cells."}, "run_times": ["the guest's starting places, by geometry alone, 3 runs: 6 s each on 4 vCPUs (AMD EPYC 9755).", "relaxations with a learned potential, and not DFT, 30 runs (109 atoms): 7 to 25 s each on one shared H100.", "relaxations at each charge, in r²SCAN at the searches' cutoff, in our DFT code, 3 runs (109 atoms): 72 to 85 s each on one H100.", "relaxations at each charge, in r²SCAN at the searches' cutoff, in our DFT code, 4 runs (109 atoms): 3 to 336 s each on 4 vCPUs (AMD EPYC, AMD EPYC 9755, Intel Xeon).", "relaxations of the film with the guest taken out, in r²SCAN at the searches' cutoff, in our DFT code, 4 runs (108 atoms): 251 to 465 s each on 4 vCPUs (AMD EPYC 9755).", "single points in r²SCAN, with the search for lower states, in our DFT code, 3 runs (108 atoms): 89 to 196 s each on 8 vCPUs (AMD EPYC 9755).", "single points in r²SCAN, then r²SCAN+rVV10, then PBEsol, with the search for lower states, in our DFT code, 6 runs (108 to 109 atoms): 77 to 192 s each on 8 vCPUs (AMD EPYC, AMD EPYC 9755).", "single points in HSE06, then DD-PBE0, with the search for lower states, in our DFT code, 3 runs (108 atoms): 14 to 15 s each on one H200.", "single points in HSE06, then DD-PBE0, with the search for lower states, in our DFT code, 3 runs (109 atoms): 16 to 20 s each on one H100.", "the free atom in r²SCAN, in our DFT code (1 atoms): 132 s on 8 vCPUs (AMD EPYC).", "the free atom in r²SCAN+rVV10, in our DFT code (1 atoms): 177 s on 8 vCPUs (AMD EPYC).", "the free atom in PBEsol, in our DFT code (1 atoms): 54 s on 8 vCPUs (AMD EPYC).", "the free atom in HSE06, in our DFT code (1 atoms): 108 s on 8 vCPUs (AMD EPYC).", "the free atom in DD-PBE0, in our DFT code (1 atoms): 138 s on 8 vCPUs (AMD EPYC 9755).", "the guest's own crystal, relaxed in r²SCAN, in our DFT code (2 atoms): 23 s on 8 vCPUs (AMD EPYC).", "the guest's own crystal, relaxed in r²SCAN+rVV10, in our DFT code (2 atoms): 26 s on 8 vCPUs (AMD EPYC).", "the guest's own crystal, relaxed in PBEsol, in our DFT code (2 atoms): 13 s on 8 vCPUs (AMD EPYC)."]}